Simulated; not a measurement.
{"step": "Al(CH3CH(CH2)CH3)Cl2* → Al(CH3CH(CH2)CH3)Cl* + Cl*", "abbreviations": {"CH3CH(CH2)CH3": "isobutyl, C4H9"}, "face": "RhAl(110)", "about": "Part of a network of reactions for the thermal atomic layer deposition of RhAl on itself. The slab was cut from the crystal at rev-vdW-DF2's lattice (a = 2.990 Å), and is 6.4 Å thick, with its lowest 50% of atoms held and Al and Rh outermost. In rev-vdW-DF2 it had the lowest surface energy of 8 endings of 5 low-index faces that aren't polar, each in its smallest cell, at chemical potentials midway between those of the film's equilibria with its two neighbouring solids. In rev-vdW-DF2's tests of this slab with Cl, CO and an adatom, a finer k-mesh than the energies' moved an energy of adsorption by up to 0.04 eV (2.3%), a wider cell (where the site was the same) by 0.009 eV (0.5%), and more held layers by 0.06 eV (3.7%), where the percentages are of those energies' mean size.", "method": "Plane-wave PAW DFT in our DFT code. rev-vdW-DF2 made the structures and vibrations, from starts that learned potentials proposed, and r²SCAN+rVV10, optB88-vdW and RPBE are single points on those structures. optB88-vdW is close kin to rev-vdW-DF2, so their agreement shows little, and RPBE has no dispersion, so it binds large fragments too weakly. A star marks what is adsorbed. Each fragment is alone in its cell on a clean face, where a film that grows is crowded and rough. Energies are electronic, with no zero-point energy unless they say so. The slab is Al32Rh32, with its lowest 32 atoms held, in a cell of 1.01 nm² by 25 Å, with a dipole correction. Its k-mesh is 2×2 shifted for structures and 3×3 for energies, which are extrapolated from a Gaussian smearing of 0.2 eV. Each energy had a search for lower electronic states. rev-vdW-DF2's also tested for a magnet, and the other methods have spin only where it found one. Wavenumbers are with the slab held still, so by the reduced mass the stretch of a bond to one of its atoms is too low, by up to about half where that atom is much the lighter. Reactants and products are each at their lowest found, and apart, from runs that aren't among those timed here. Free molecules and solids were relaxed in rev-vdW-DF2 too, in cells and meshes of their own, and each method has one cutoff for them and the slab. Atoms count as bonded within 1.22 times the sum of their covalent radii plus 0.1 Å, and hollows of different stacking aren't told apart.", "search": "The learned potential PET-MAD began 18 scans and 40 guesses with the bonds half made, and refined the lowest, which it also tried at 24 other places. Another learned potential climbed from 32 copies of the lowest tops. DFT tried 4 of the lowest paths, and a lower one may exist. Moves between sites and conformers are taken to be faster than the step. One calculator jumped between all these structures, which is the likely cause of any warning on its trajectory's energy.", "known_errors": ["Against 15 barriers of small molecules on Ru, Rh, Ir and NiAl, derived from measurements (three are those of functionals that match molecular beams, one of them RPBE), the mean absolute error was 0.41 eV (46% of the mean size) in rev-vdW-DF2, 0.50 (55%) in r²SCAN+rVV10, 0.35 (39%) in optB88-vdW and 0.16 (18%) in RPBE. On average rev-vdW-DF2 put the 7 from the gas 0.56 eV (77%) too low, the 5 splittings on the surface 0.29 eV (31%) too low and the 3 recombinations 0.28 eV (22%) too high. In rev-vdW-DF2, 29 differences between them of over 0.2 eV (0.87 on average) were 58% off, and 86% had the right sign. So rev-vdW-DF2 missed our pass mark (0.2 eV and 25%, with differences under 50% off and 85% right in sign). RPBE met it. Trends between faces are barely tested. No measured case had a halogen, a precursor or a large ligand, or was on Mo or a silicide.", "In all 26 whole reactions that were checked against tabulated enthalpies (of metal halides, carbonyls and RuO₄), all four methods put the way from the gaseous precursor to the film too far uphill, by a mean 1.6 to 1.9 eV a molecule (47% to 57% of the mean size). Their spread doesn't show this error, and how it's shared among the steps is unknown.", "A random 162 steps were searched again on PET-MAD alone, about three times as hard and from another seed. In rev-vdW-DF2 its top was over 0.1 eV lower (about 14% of a typical barrier) in 24, and that much higher in 11. Only 10 of the lower ones were converged saddles that lead to the products, and those were at most 0.5 eV lower.", "As a test of the program alone, VASP made r²SCAN+rVV10 single points on the same structures for 1099 steps of smaller fragments without spin. Its barriers differed from our DFT code's by a mean 0.004 eV (0.6% of their mean size), and by at most 0.03."], "outcome": "In DFT a rough band between a minimum of the reactants and one of the products showed no saddle above both, so the top is the highest minimum on it.", "top_above_the_reactants_eV": {"rev-vdW-DF2": 0.09, "r²SCAN+rVV10": -0.01, "optB88-vdW": 0.13, "RPBE": 0.13, "range": "0.14 eV, of values near zero (0.14 eV without RPBE)"}, "top_above_the_free_molecule_eV": {"rev-vdW-DF2": -1.96, "r²SCAN+rVV10": -2.27, "optB88-vdW": -1.96, "RPBE": -0.52, "range": "1.75 eV, 104% of their mean size (0.31 eV without RPBE)", "signs": "agree"}, "reaction_energy_eV": {"rev-vdW-DF2": -0.01, "r²SCAN+rVV10": -0.03, "optB88-vdW": 0.04, "RPBE": -0.08, "range": "0.12 eV, of values near zero (0.07 eV without RPBE)", "signs": "differ, but only by RPBE's"}, "rates": {"about": "By transition-state theory, at kT/h over the highest in free energy of the top and the two sides, with no tunnelling, diffusion or count of equivalent paths. Where two fragments meet, a constant is per site, and is to be multiplied by both coverages. The adsorbate's atoms vibrate harmonically on a rigid slab, with imaginary modes and those under 50 cm⁻¹ raised to that, which understates the entropy of what is loosely bound.", "°C": [200, 300, 400], "forward": {"rev-vdW-DF2_zero_point_change_to_the_top_eV": 0.0, "rev-vdW-DF2_prefactor_over_the_top_at_300_°C_per_s": "4.8e+13", "log10_rate_constant_per_s": {"rev-vdW-DF2": [12.6, 12.9, 13.1], "r²SCAN+rVV10": [13.0, 13.1, 13.1], "optB88-vdW": [12.2, 12.6, 12.8], "RPBE": [12.2, 12.6, 12.8], "range": [0.8, 0.5, 0.3], "range_without_RPBE": [0.8, 0.5, 0.3]}}, "backward": {"rev-vdW-DF2_zero_point_change_to_the_top_eV": 0.0, "rev-vdW-DF2_prefactor_over_the_top_at_300_°C_per_s": "1.9e+13", "log10_rate_constant_per_s": {"rev-vdW-DF2": [12.2, 12.4, 12.6], "r²SCAN+rVV10": [12.3, 12.4, 12.5], "optB88-vdW": [12.2, 12.5, 12.7], "RPBE": [10.9, 11.4, 11.7], "range": [1.4, 1.1, 1.0], "range_without_RPBE": [0.1, 0.1, 0.2]}}, "from_the_gas": {"about": "Of an ideal gas that is trapped at every collision, and then either leaves or takes this step, on 15 sites a nm².", "collisions_per_site_and_s_at_10_Pa": [6500.0, 5900.0, 5400.0], "log10_chance_per_collision": {"rev-vdW-DF2": [0.0, 0.0, 0.0], "r²SCAN+rVV10": [0.0, 0.0, 0.0], "optB88-vdW": [0.0, 0.0, 0.0], "RPBE": [-0.1, -0.4, -0.8], "range": [0.1, 0.4, 0.8], "range_without_RPBE": [0.0, 0.0, 0.0]}}}, "in_rev-vdW-DF2": {"apart": {"Al(CH3CH(CH2)CH3)Cl2*": "Al to 1 Al and 1 Rh; Cl to 1 Al; Cl to 1 Rh", "Al(CH3CH(CH2)CH3)Cl*": "Al to 2 Al and 2 Rh; Cl to 1 Al", "Cl*": "Cl to 1 Al and 2 Rh"}, "along_the_path": {"before": {"eV_against_the_top_on_the_structures_mesh": -0.02, "parting_Al1–Cl15_Å": 2.58, "bonded": "Al to 1 Al and 1 Rh; Cl to 1 Al and 1 Rh; Cl to 1 Rh"}, "top": {"eV_against_the_top_on_the_structures_mesh": 0.0, "parting_Al1–Cl15_Å": 3.3, "bonded": "Al to 1 Al and 1 Rh; Cl to 1 Al and 1 Rh; Cl to 1 Rh"}, "after": {"eV_against_the_top_on_the_structures_mesh": 0.0, "parting_Al1–Cl15_Å": 3.3, "bonded": "Al to 1 Al and 1 Rh; Cl to 1 Al and 1 Rh; Cl to 1 Rh"}}, "at_the_top": {"bonds_to_the_slab_Å": {"Al1–Rh(s)": [2.38], "Al1–Al(s)": [3.1], "Cl15–Al(s)": [2.36], "Cl15–Rh(s)": [2.62], "Cl16–Rh(s)": [2.6]}, "own_bonds_Å": {"Al1–C2": 1.98, "C2–C5": 1.54, "C5–C7": 1.53, "C5–C11": 1.53, "Al1–Cl16": 2.27}, "bader_charge_e": -0.09, "bader_charges_e": {"Al1": 2.0, "C2": -0.68, "C5": 0.09, "C7": 0.01, "C11": 0.02, "Cl15": -0.68, "Cl16": -0.73}, "work_function_eV": {"clean": 5.05, "with_it": 4.71}, "d_band_centre_of_the_bonded_atoms_when_clean_eV": -1.61, "largest_move_of_a_slab_atom_Å": 0.1, "wavenumbers_cm-1": "24 37 48 55 62 71 85 109 145 154 171 211 223 236 265 331 346 364 481 586 625 790 890 937 949 996 1005 1154 1162 1180 1291 1314 1339 1356 1380 1417 1426 1431 1445 2850 2878 2894 2911 2940 2959 2978 2999 3007", "structure_Å": "Al1 0.00 0.00 2.17; C2 -0.44 -0.63 4.00; H3 0.45 -0.38 4.61; H4 -1.23 0.06 4.33; C5 -0.86 -2.09 4.25; H6 -1.06 -2.19 5.34; C7 -2.16 -2.44 3.52; H8 -2.97 -1.73 3.75; H9 -2.01 -2.43 2.42; H10 -2.51 -3.45 3.79; C11 0.25 -3.07 3.89; H12 -0.04 -4.11 4.10; H13 0.50 -3.01 2.82; H14 1.18 -2.85 4.45; Cl15 3.05 -1.22 1.92; Cl16 1.11 1.96 2.50; Al(s) 2.10 -0.37 -0.07; Rh(s) -0.44 -0.37 -0.14; Rh(s) 3.09 -2.83 -0.16; Rh(s) 1.28 2.06 -0.10"}}, "notes": ["No barrier was sought between the gas and its adsorbed state."], "run_times": ["a search for a fragment's poses with the learned potential PET-MAD (80 atoms): 627 s on 16 vCPUs (AMD EPYC).", "a search for a step's saddles with the learned potential PET-MAD (80 atoms): 496 s on 16 vCPUs (AMD EPYC).", "rev-vdW-DF2 search for a saddle and its ends in our DFT code, with the learned potential PET-MAD choosing the steps, 2 runs (80 atoms): 375 to 702 s each on 16 vCPUs (AMD EPYC, Intel Xeon).", "rev-vdW-DF2 relaxation of a slab in our DFT code (64 atoms): 21 s on 16 vCPUs (AMD EPYC).", "rev-vdW-DF2 single point on a slab in our DFT code, with a search for lower electronic states, 3 runs (64 to 80 atoms): 12 to 335 s each on 16 vCPUs (AMD EPYC).", "r²SCAN+rVV10 single point on a slab in our DFT code, with a search for lower electronic states, 2 runs (64 to 80 atoms): 72 to 103 s each on 16 vCPUs (AMD EPYC).", "optB88-vdW single point on a slab in our DFT code, with a search for lower electronic states, 2 runs (64 to 80 atoms): 21 to 37 s each on 16 vCPUs (AMD EPYC).", "RPBE single point on a slab in our DFT code, with a search for lower electronic states, 2 runs (64 to 80 atoms): 18 to 29 s each on 16 vCPUs (AMD EPYC).", "searches for saddles and their ends with a learned potential, and not DFT (80 atoms): 27 s on one shared H100.", "rev-vdW-DF2 force constants of an adsorbate by finite differences in our DFT code, 3 runs (80 atoms): 338 to 949 s each on 16 vCPUs (AMD EPYC, Intel Xeon)."]}